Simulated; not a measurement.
{"formula": "K2EuBe2F8", "space_group": "R-3m", "property": "relaxed structure and formation energy", "method": {"name": "r²SCAN", "program": "dft", "known_error": "On oxides and halides in our tests, it missed measured formation enthalpies by 0.07 eV per atom and volumes by 1% on average. Its competing phases and elements may have used any of our builds. Put on one zero, their energies agreed within 0.13 meV per atom in nine of ten, but about one magnetic run in fifty ended in another state."}, "notes": ["A learned potential took the relaxation's first steps, and DFT finished it. No distortion of lower symmetry was looked for, except any that an order of spins or orbitals brings, so the crystal may be unstable against one.", "The hull is built from a list of measured and predicted phases of these elements, in the same method. Most of those were relaxed by a learned potential and then loosely by DFT, which in a few left the potential's cell as it was.", "A label such as F1 counts that element's sites, in the structure's order.", "Our list of phases has no other structure of this formula, so none was compared.", "r²SCAN can make the volume of a compound of divalent Eu 5% too small.", "r²SCAN can choose the wrong magnetic order, or give one to a crystal that really has none."], "caution": "Some of these results are doubtful; see the notes after them.", "values": {"formation_energy_eV_per_atom": -3.564, "energy_above_hull_meV_per_atom": 0, "cohesive_energy_eV_per_atom": 4.99, "band_gap_eV": 1.41, "gap_is_direct": true, "least_direct_gap_eV": 1.41, "density_g_per_cm3": 3.9, "volume_Å3_per_atom": 13.11, "magnetic_order": "ferromagnetic", "kind_of_order_is_decided_in_this_method": false, "net_moment_μB_per_formula_unit": 7.0, "dimensions_of_bonding": 3, "is_polar": false, "nearest_neighbours_Å": {"Be–F": 1.54, "Eu–F": 2.53, "K–F": 2.57}, "neighbours": {"K": "10 F (1 at 2.57, 3 at 2.75 and 6 at 2.79 Å)", "Eu": "12 F (6 at 2.53 and 6 at 3.10 Å)", "Be": "4 F (1 at 1.54 and 3 at 1.55 Å) [BeF₄ tetrahedron]", "F1": "1 Be at 1.54 Å, 1 K at 2.57 Å and 3 Eu at 3.10 Å", "F2": "1 Be at 1.55 Å, 1 Eu at 2.53 Å and 3 K (1 at 2.75 and 2 at 2.79 Å)"}, "shortest_distances_of_other_pairs_Å": {"K–Be": 3.35, "Eu–Be": 3.41, "K–K": 3.42, "Be–Be": 3.98}, "lowest_mixture_of_other_formulas": [{"formula": "K2BeF4", "space_group": "Pnma", "share_of_atoms": 0.538, "formation_energy_eV_per_atom": -3.322, "structure_is_from": "the Materials Project"}, {"formula": "EuBeF4", "space_group": "P2_1/c", "share_of_atoms": 0.462, "formation_energy_eV_per_atom": -3.842, "structure_is_by_analogy": true}], "energy_above_that_mixture_meV_per_atom": -2}, "structure": {"cell": {"a": 5.371, "c": 20.471}, "sites": [["K", "6c", 0, 0, 0.2018], ["Eu", "3a", 0, 0, 0], ["Be", "6c", 0, 0, 0.4027], ["F", "6c", 0, 0, 0.3274], ["F", "18h", 0.1575, 0.8425, 0.5726]], "relaxed_in": "r²SCAN", "before_relaxation": {"source": "a calculated one from the Open Quantum Materials Database", "space_group": "R-3m", "cell": {"a": 5.205, "c": 19.837}, "sites": [["K", "6c", 0, 0, 0.2], ["Eu", "3a", 0, 0, 0], ["Be", "6c", 0, 0, 0.4011], ["F", "6c", 0, 0, 0.3236], ["F", "18h", 0.1619, 0.8381, 0.574]]}}, "notes_on_the_results": {"notes": ["The lowest orders that were compared lie within 1 meV per magnetic atom of each other, so in this method the crystal would order only below about 10 K, if at all, unless other pairs of spins couple more strongly.", "Through its 12 F, Eu shares edges with 6 Eu and 6 Be. Through its 4 F, Be shares edges with 3 Eu. That count leaves out K.", "The formation energy is relative to bcc K, distorted bcc Eu (antiferromagnetic in r²SCAN), hcp Be and F₂ molecules.", "The relaxed crystal is itself among the listed phases, one built by analogy with a form of K₂SrBe₂F₈.", "The magnetic order is undecided, since the lowest states are too close to rank with confidence.", "The gap depends on the order: in r²SCAN and on the same k-points, another state, with opposed spins and no net moment, has a gap that is 0.12 eV wider.", "The band gap is direct, at Γ. Both edges of the gap belong to the majority spin. The valence bands are as high at the zone-boundary point k = (0.5, 0, 0.5), to within 0.01 eV. r²SCAN puts europium's filled 4f states too high, so the real gap may be much wider than r²SCAN's. Here k is in the reciprocal axes of the conventional cell."]}, "run_times": {"relaxation_and_ground_state": ["The learned potential PET-OMat, first guess at the structure, which DFT may not use (13 atoms): 10 s on 4 vCPUs (AMD EPYC).", "r²SCAN single point, 7 runs (spin-polarised): from 9 s (13 atoms, 98 k-points, light settings) to 23 s (13 atoms, 242 k-points) on 4 vCPUs, summing to 1.7 min.", "r²SCAN single point, 3 runs (26 atoms, spin-polarised): from 10 s (54 k-points, light settings) to 17 s (64 k-points, light settings) on 16 vCPUs (Intel Xeon), summing to 38 s.", "r²SCAN relaxation (13 atoms, 108 k-points, spin-polarised, 6 steps): 10 s on 16 vCPUs (Intel Xeon).", "r²SCAN single point with band energies, 2 runs (13 atoms, 242 k-points, spin-polarised): 11 s (bands at 19 k-points) and 15 s (bands at 51 k-points) on 16 vCPUs (Intel Xeon).", "Together these used 27 vCPU-minutes."]}}